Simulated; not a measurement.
{"film": "amorphous In–Ga–Zn oxide (In:Ga:Zn = 1:1:2)", "defect": "one added H", "series": "Added H atoms in amorphous In–Ga–Zn oxide (In:Ga:Zn = 1:1:2), from site to site", "method": "Plane-wave PAW DFT in our DFT code, at the one k-point (¼, ¼, ¼) and at the film's own fixed lattice. r²SCAN found the structures, with the middle of a smooth cutoff at 330 eV in the searches and then at 540 eV. HSE06, DD-PBE0 and HISS are single points at those structures, at 510 eV. DD-PBE0 has 1/ε∞ = 0.28 of exact exchange, by the film's calculated ε∞, and HISS is a double range-separated hybrid. An even number of electrons was relaxed without spin, and then tested for a lower magnetic state in r²SCAN, but in the hybrids only at saddles with a narrow gap. \"HSE06, relaxed\" is no single point, but has each structure converged again in HSE06. At each charge DFT relaxed starting structures about the site, and for a full shell that stayed there a learned potential proposed more. The lowest form at the site was taken, which needn't be the lowest in the cell. Where hops were searched, it then settled, step by step, into any lower minimum that it reaches with its electrons kept, either over less than 0.2 eV or, if that minimum is no hop away, by a way no higher than its lowest hop. Values are for the settled form unless they say otherwise. H was searched throughout one sphere, of radius 3.5 Å about an O, so its forms lie at different places. At +1 it's a hydroxyl. At −1 it was searched as H⁻ on metal, and separately as a hydroxyl beside two electrons that metals trap within 4.2 Å of the H, and a level takes the lower of those in each method unless it says otherwise. That second search mostly began by drawing two metals together as the O between them made way. It had no learned potential, hops or settling, so how fast its form arises is unknown, and charge 0 wasn't started from it. A formation energy has the Fermi level at the conduction edge, counts O from ½O₂ and H from ½H₂ at rest, and has Kumagai and Oba's correction for a charge's images. A level (q/q′) is the Fermi level at which those charges tie. Levels are counted from the same method's conduction edge in the perfect cell, with its atoms at rest, so a negative one is in the gap and a positive one in the band. That edge is at Γ, from a 2×2×2 mesh. Electrons that spread over more than a quarter of the atoms are the band's, and give no value. Atoms' shares and charges, lengths and harmonic wavenumbers are r²SCAN's. A free energy adds the ideal gas and three modes for each atom that comes or goes, and no other change in the film's vibrations or edges. To see whether the glass itself had relaxed, each full shell's form was undone, with any missing O put back in the best of up to 25 holes. A form one hop away wasn't, and may include such a gain. It's the end of one of the lowest few hops, and others may end lower. In, Ga and Zn count as bonded to O within 2.65, 2.35 and 2.5 Å, and to H within 2.45, 2.2 and 2.25. A bond to O is broken or made if it passes that by 0.15 Å on both sides. Coordinates are in Å from the O, the vacant site, the H or the middle of two H.", "film's_making": "The film is modelled by 8 cubic, periodic and stoichiometric cells of 162 atoms, with no surface and no hydrogen of their own. A learned potential cooled each from a melt, at 30 K/ps from 1,900 to 700 K, at no pressure. Most compositions were cooled more slowly, but those like this one then tend to crystallise. r²SCAN relaxed the cells to zero pressure, though a cube keeps a shear stress of about 1 GPa, and aged them: it put a vacancy (neutral, and +2) or a proton at each O, or a hydride beside each metal atom, relaxed, undid that and relaxed again, and kept any form that was over 0.04 eV lower with no O–O or metal–metal bond. A wider search can still find lower ones. A sputtered or ALD film isn't made so, and its structure may differ.", "known_errors": "At 34 sites r²SCAN's search was repeated with twice the effort and another seed. Of their 60 forms, 49 kept their energy within 0.05 eV. Seven came out lower, by up to 0.4 eV (about 30% of r²SCAN's gap), and four higher, by up to 0.75. Forms in five compositions were relaxed again in cells eight times as large, in r²SCAN at the lower cutoff and with no new search. Some bare vacancies then gave their electrons to the band, and fell by 0.4 to 1.5 eV (30% of r²SCAN's gap or more), so the small cell can hold forms that a film wouldn't. They were all three neutral ones whose filled level lay within 0.3 eV of the conduction edge, three of 13 from there to 0.7, and seven of nine at +1 within 0.6, but none of 13 deeper forms. With electrons kept at the defect, 39 levels moved by 0.05 eV (root mean square; 4% of that gap), and 81 formation energies by 0.06, but 20 others, in which more than five atoms move over 0.5 Å, by 0.18 (15%). At the same structures, 16 r²SCAN levels differed in VASP by 0.04 eV, and 40 formation energies by 0.07 (root mean squares; 3 and 5% of the gap). From each method's conduction edge, 29 levels lay on average 0.57 eV higher in r²SCAN than in the RPA with G₀W₀'s edge, and 0.40 higher in HSE06 (19 and 14% of G₀W₀'s gap). DD-PBE0's and HISS's differed from the RPA's by 2 and 5% of it (root mean squares), though their gaps are 17% wider. Those tests were made before the hydroxyl was searched at −1. With about twice the starts its energy stayed within 0.05 eV at 17 of 24 sites, fell at six, by up to 0.3 eV (about 25% of r²SCAN's gap), and rose at one, by 0.4. A site then also starts from the whole cell's other minima, which lowered about one in eight, by a median of 0.3 eV and up to 1.2. Others may be missed by as much. In cells eight times as large, 20 forms with two electrons trapped beside one H were relaxed again too. Five of the nine whose filled level lay over r²SCAN's conduction edge or within 0.3 eV of it gave them to the band, but none of 11 deeper ones. With their electrons kept, their levels moved by 0.05 eV (root mean square; 3% of r²SCAN's gap). With the hydroxyl, 13 r²SCAN levels differed in VASP by 0.02 eV (2% of the gap), and 11 lay on average 0.57 eV over the RPA's, HSE06's 0.36 over, DD-PBE0's 0.04 under and HISS's 0.06 over (19, 12, 1 and 2% of G₀W₀'s gap). The correction for images puts its whole charge at the H, which by a model of two point charges lowers its level by about 0.02 eV.", "lab_check": "We found no measured thermodynamic level or formation energy of this defect in an amorphous film, so those and their trends with composition are unchecked. r²SCAN and HSE06 make H a shallow donor in crystalline ZnO, In₂O₃ and β-Ga₂O₃, as H or muonium is observed to be, while DD-PBE0 and HISS put its (+1/−1) level 0.3 eV under β-Ga₂O₃'s conduction edge. In dense amorphous InGaZnO₄ each method makes the lowest H⁺ stabler than the lowest H⁻ up to the conduction edge, in all eight cells, and in HSE06 no neutral atom was stable at any of 58 sites, as measured carriers and muons imply. A hydroxyl beside two trapped electrons, which was searched after that check, is stabler than the cell's lowest H⁺ at the edge in one of them in DD-PBE0 and HISS, and in none in r²SCAN or HSE06. With no bar set, H⁻'s filled level there (at the 50 or so sites where it stood out from the valence band) was on average 27% shallower in HSE06 than a measured state that grows with H but may be OH's, and 3 to 6% deeper in HISS and DD-PBE0. Five of hydrogen's harmonic wavenumbers in crystalline ZnO and In₂O₃ were 5.3% from measured ones in r²SCAN (root mean square, with the stretches' anharmonicity taken out), which just misses our bar of 5%. HSE06's gap of amorphous InGaZnO₄ is 21% under measured ones, and DD-PBE0's and HISS's are 8 to 9% over.", "cell": {"atoms": "In18 Ga18 Zn36 O90", "side_Å": 12.8, "film's_density_g/cm³": 5.67}, "site": "cell 6, site 116, an O that was chosen at random, apart from its cell's others", "cell's_gap_eV": {"r²SCAN": 1.37, "HSE06": 2.51, "DD-PBE0": 3.5, "HISS": 3.43, "HSE06, relaxed": 2.55}, "calculated_static_permittivity_in_the_correction": 11.5, "charges": [{"charge": "+1", "starting_structures": "53, of which 10 went to another place or bonding", "hydrogen_is": "a hydroxyl", "hydrogen": [{"nearest_O_Å": 0.995, "next_O_Å": 1.73, "between_those_O_Å": 2.72, "nearest_O's_metals": "Zn at 2.09 Å (4 O), In at 2.16 Å (6 O), In at 2.32 Å (5 O)", "Bader_charge_e": 0.61}], "from_the_chosen_site_Å": 4.32, "film's_change": {"furthest_move": "Zn by 1.04 Å", "move_over_0.5_Å": "2 Zn and 2 O", "bonds_broken": "3 Zn–O", "bonds_made": "2 Zn–O"}, "atoms_within_3.5_Å_xyz": "H 0.00 0.00 0.00; O 0.21 -0.53 -0.82; O -0.17 0.98 1.42; Zn 1.76 0.42 1.67; Zn -0.78 -2.34 -0.48; In 1.97 0.75 -1.63; O -1.19 -2.03 1.31; In -1.20 -0.14 -2.41; In -1.77 -0.20 2.04; O 1.51 -1.50 1.89; O 2.51 1.42 0.22; Zn -0.42 2.81 1.15; O 0.49 1.34 -2.93; O -2.12 1.70 -1.97; O -2.44 -1.80 -1.61; O -3.40 -0.26 0.57", "H's_wavenumbers_cm⁻¹": [3112, 1159, 969], "formation_energy_eV": {"r²SCAN": -0.95, "HSE06": -0.75, "DD-PBE0": -0.33, "HISS": -0.39, "HSE06, relaxed": -0.73}, "of_which_the_images'_correction_in_r²SCAN_eV": 0.13, "to_add_for_a_free_energy_eV": {"for its H, against 0.05 bar of H₂": {"100 °C": 0.44}}}, {"charge": "0", "searched_without": "any start from the hydroxyl beside trapped electrons, which with one electron may be a form too, and the lowest", "starting_structures": "2, of which 2 gave electrons to the conduction band", "no_form": "r²SCAN found none here, and the hybrids weren't tried."}, {"charge": "−1", "searched_as": "H⁻ on metal", "starting_structures": "45, of which 6 went to another place or bonding and 6 gave electrons to the conduction band", "hydrogen_is": "H on metal", "hydrogen": [{"nearest_O_Å": 2.656, "its_metals": "Zn at 1.69 Å (3 O), Zn at 1.72 Å (3 O)", "Bader_charge_e": -0.46}], "from_the_chosen_site_Å": 2.7, "film's_change": {"furthest_move": "Zn by 1.00 Å", "move_over_0.5_Å": "3 Zn", "bonds_broken": "3 Zn–O", "bonds_made": "1 In–O and 1 Zn–O"}, "atoms_within_3.5_Å_xyz": "H 0.00 0.00 0.00; Zn -1.04 -0.16 -1.33; Zn -0.77 -0.14 1.53; Zn 1.38 1.93 1.19; O 0.14 -1.44 -2.23; O 0.36 1.09 2.52; O -2.37 0.95 1.09; In 1.45 -2.32 -0.84; O 2.00 -1.86 1.08; O -1.70 1.52 -1.93; Zn -1.66 2.51 -0.02; O 0.33 3.04 -0.15; O -2.61 -1.31 -0.93; O -1.03 -1.82 2.33; O 2.94 1.05 0.40; Zn 0.51 -2.83 1.84", "H's_wavenumbers_cm⁻¹": [1460, 1065, 573], "highest_filled_Kohn–Sham_level_with_over_8%_on_H,_where_near_or_over_the_valence_edge_eV": {"r²SCAN": -1.04, "HSE06": -2.09, "DD-PBE0": -3.07, "HISS": -2.93, "HSE06, relaxed": -2.12}, "formation_energy_eV": {"r²SCAN": 1.14, "HSE06": 0.99, "DD-PBE0": 0.56, "HISS": 0.63, "HSE06, relaxed": 0.95}, "of_which_the_images'_correction_in_r²SCAN_eV": 0.1, "a_lower_form_one_hop_away": {"hop": "from H on metal to a hydroxyl", "barrier_in_r²SCAN_eV": 1.71, "formation_energy_eV": {"r²SCAN": 0.83, "HSE06": 0.57, "DD-PBE0": 0.18, "HISS": 0.37, "HSE06, relaxed": 0.52}}, "to_add_for_a_free_energy_eV": {"for its H, against 0.05 bar of H₂": {"100 °C": 0.31}}}, {"charge": "−1", "searched_as": "a hydroxyl beside two trapped electrons", "starting_structures": "96, of which 51 gave electrons to the conduction band, 13 went to another place or bonding and 6 trapped their charge elsewhere in the film", "hydrogen_is": "a hydroxyl", "hydrogen": [{"nearest_O_Å": 0.969, "next_O_Å": 2.4, "between_those_O_Å": 2.78, "nearest_O's_metals": "Zn at 2.08 Å (5 O), Zn at 2.10 Å (4 O), In at 2.35 Å (3 O)", "Bader_charge_e": 0.55}], "trapped_electrons": {"of_the_highest_filled_level": "In with 3 O has 29% (and gains 0.85 e), Zn with 3 O has 7% (and gains 0.13 e)", "closest_of_those_metals": "In–Zn at 2.85 Å, against 3.27 in the perfect film"}, "from_the_chosen_site_Å": 2.57, "film's_change": {"furthest_move": "O by 1.75 Å", "move_over_0.5_Å": "5 O, 3 Zn and 1 In", "bonds_broken": "2 In–O and 6 Zn–O", "bonds_made": "4 Zn–O"}, "atoms_within_3.5_Å_xyz": "H 0.00 0.00 0.00; O -0.37 0.30 0.84; Zn -1.14 -0.71 -1.89; O -1.33 1.16 -1.62; Zn -1.11 2.17 0.30; O 0.27 -2.02 -1.53; Zn 0.41 -0.89 2.38; In -2.50 -0.57 1.33; O -2.31 -1.67 -0.48; Zn 1.66 1.65 1.73; O 2.35 0.67 -1.58; O 0.78 2.82 0.34; O 1.92 -1.98 1.61; In 1.94 -2.50 -0.41; O 0.97 0.68 3.22", "H's_wavenumbers_cm⁻¹": [3667, 812, 624], "trapped_electrons'_Kohn–Sham_level_eV": {"r²SCAN": 0.08, "HSE06": -0.4, "DD-PBE0": -1.22, "HISS": -0.75, "HSE06, relaxed": -0.6}, "formation_energy_eV": {"r²SCAN": 0.6, "HSE06": 0.45, "DD-PBE0": 0.1, "HISS": 0.4, "HSE06, relaxed": 0.41}, "of_which_the_images'_correction_in_r²SCAN_eV": 0.07, "relaxed_at_+1,_in_r²SCAN_at_the_lower_cutoff": {"over_the_form_given_at_+1_eV": 0.7, "film's_furthest_atom_from_its_first_place_Å": 1.25}}], "level_(+1/−1)_from_the_conduction_edge_eV": {"r²SCAN": 0.78, "HSE06": 0.6, "DD-PBE0": 0.21, "HISS": 0.39, "HSE06, relaxed": 0.57}, "that_level_with_each_form_at_−1_eV": {"searched as H⁻ on metal": {"r²SCAN": 1.05, "HSE06": 0.87, "DD-PBE0": 0.45, "HISS": 0.51, "HSE06, relaxed": 0.84}, "searched as a hydroxyl beside two trapped electrons": {"r²SCAN": 0.78, "HSE06": 0.6, "DD-PBE0": 0.21, "HISS": 0.39, "HSE06, relaxed": 0.57}}, "that_level_with_the_lower_forms_one_hop_away_eV": {"r²SCAN": 0.78, "HSE06": 0.6, "DD-PBE0": 0.21, "HISS": 0.38, "HSE06, relaxed": 0.57}, "stable_charge_at_the_conduction_edge,_before_any_hop": {"r²SCAN": "+1", "HSE06": "+1", "DD-PBE0": "+1", "HISS": "+1", "HSE06, relaxed": "+1"}, "those_methods_agree_on_it": true, "notes": ["At charge +1, it settled outside the places or the bonding that were searched, and the values are for where it went.", "At charge +1, the film doesn't go back once the defect is undone, but in r²SCAN stays 0.06 eV over where it began.", "In the second form at −1, in r²SCAN, the highest filled level lies over the conduction edge or within 0.3 eV of it, so in a larger cell the band may take its electrons.", "In the second form at −1, the film doesn't go back once the defect is undone, but in r²SCAN stays 0.36 eV over where it began."], "note_on_the_runs": "A run of rough relaxations has up to four, with the time of all and the steps of the longest.", "run_times": ["rough r²SCAN relaxations of a search, in our DFT code, 32 runs (162 to 163 atoms): 57 to 542 s each on 8 vCPUs (AMD EPYC, Intel Xeon).", "relaxations with a learned potential, and not DFT, 2 runs (163 atoms): 5 to 6 s each on one shared H100.", "r²SCAN relaxation and single point, in our DFT code, 6 runs (162 to 163 atoms): 148 to 614 s each on 8 vCPUs (AMD EPYC, Intel Xeon).", "single points in HSE06, DD-PBE0, HISS, with the search for lower states, in our DFT code, 2 runs (163 atoms): 39 to 65 s each on one H100.", "HSE06 relaxation and single point, in our DFT code, 2 runs (163 atoms): 26 to 27 s each on one H100.", "r²SCAN force constants by finite differences, in our DFT code, 3 runs (163 atoms): 290 to 970 s each on 8 vCPUs (AMD EPYC, Intel Xeon).", "rough r²SCAN relaxations of a search, in our DFT code, 28 runs (162 to 163 atoms): 102 to 2,419 s each on 4 vCPUs (AMD EPYC, Intel Xeon).", "single points in HSE06, DD-PBE0, HISS, with the search for lower states, in our DFT code, 2 runs (162 to 163 atoms): 37 to 47 s each on one H200.", "HSE06 relaxation and single point, in our DFT code, 2 runs (162 to 163 atoms): 20 to 33 s each on one H200.", "the molecule H₂ in each method, in our DFT code (2 atoms): 43 s on one H200.", "r²SCAN relaxation and single point, in our DFT code (162 atoms): 12 s on one H200.", "single points in r²SCAN, HSE06, DD-PBE0, HISS, with the search for lower states, in our DFT code (162 atoms): 113 s on one H200.", "single points in HSE06, with the search for lower states, in our DFT code (162 atoms): 34 s on one H200."]}